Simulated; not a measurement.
{"formula": "Ti5CoSb2", "space_group": "I4/mcm", "property": "a calculation that gave no result", "of": {"calculation": "the spins' linear response", "settings": {"transition": "Curie", "functional": "r2SCAN"}}, "method": {"name": "the spins' linear response, for the crystal as relaxed in r²SCAN", "program": "dft"}, "notes": ["The remaining notes are on the crystal's structure and ground state.", "r²SCAN puts the magnetic metals Cr, Fe and Co too low in energy beside many of their compounds, so one that has been made can seem unstable, most of all where that element is among its competing phases.", "r²SCAN can give a metal moments that are too large, or that the real one lacks, and can choose the wrong order."], "structure": {"cell": {"a": 10.383, "c": 5.136}, "sites": [["Ti", "4b", 0, 0.5, 0.25], ["Ti", "16k", 0.0698, 0.2019, 0], ["Co", "4a", 0, 0, 0.25], ["Sb", "8h", 0.164, 0.664, 0]], "relaxed_in": "r²SCAN", "starting_structure": "a calculated one from the Materials Project"}, "ground_state": {"method": "r²SCAN", "program": "dft", "energy_above_hull_meV_per_atom": 40, "magnetic_order": "ferromagnetic"}, "notes_on_the_results": {"notes": ["The calculation in r²SCAN gave no ordering temperature. The response couldn't be completed, as happens where a moment dies on the finer mesh or the state is unstable, so there are no values."]}, "run_times": {"this_calculation": ["r²SCAN single point (16 atoms, 81 k-points, spin-polarised, light settings): 35 s on 4 vCPUs (Intel Xeon).", "r²SCAN single point with exchange couplings, stopped by an error (16 atoms, 360 k-points, spin-polarised): 17 min on 16 vCPUs (AMD EPYC).", "Together these used 4.5 vCPU-hours."]}}